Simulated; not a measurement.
{"what": "The passage of one Cr atom through monolayer 1T-SnS₂ with no defect.", "series": ["Metals through monolayer 1T-SnS₂ with no defect (the metal changes)", "Cr through openings in monolayer 1T-SnS₂ (the opening changes)", "Cr through sheets with no defect (the sheet changes)"], "method": "Plane-wave PAW DFT in our DFT code, with a smooth cutoff about 480 eV, Gaussian smearing of 0.01 eV, a dipole correction and a search for lower electronic states at each minimum and top. Structures, and every value that names no other method, are from r²SCAN+rVV10 on Γ alone, at its own lattice constant. The values of HSE06+rVV10, rev-vdW-DF2, RPBE are single points at those structures, and not their own minima or saddles. HSE06's rVV10 has our DFT code's own fitted damping. RPBE has no dispersion. Each value under energies includes the change that r²SCAN+rVV10 gave on a Γ-centred 3×3 k-mesh. The periodic cell is neutral, with one guest, and the sheet free-standing, with no substrate, metal film or field. Energies are static, with no zero-point or thermal terms, and with collinear spin and no spin–orbit coupling.", "search": "The learned potential PET-MAD-S 1.6 proposed the structures: it dropped the atom on up to ten spots of each face (or of one, where they're alike) and put it at 16 random places in the sheet, all within 2.4 Å of the cell's middle, and relaxed 6 ways through, of which 1 had its minima relaxed in DFT. The minima and tops given here were then relaxed in r²SCAN+rVV10, with every atom free and the cell fixed, the tops by a climbing elastic band. The atom was also dropped on any of the usual sites that those lacked in r²SCAN+rVV10 itself. The path is the lowest over all those hops, which may be joined through copies by symmetry. Hops that looked far lower than the highest weren't climbed. No path was tried on which the atom stays behind in place of one of the sheet's, so a lower route may exist.", "lab_check": "The barriers are unchecked, as we found no measured one for a metal's passage through a known opening. Against related measurements, mostly on supported sheets or bulk crystals, r²SCAN+rVV10 missed two of our marks. Taking a top under the free atom's energy plus 0.3 eV as passable, it gave 4 of 5 reported outcomes (3 of them inferred with DFT's help), but not the only one that was blocked, Au at bilayer silica. For K on graphene it gave a binding 46% (0.46 eV) stronger, and a height just over 7% lower, than those on graphite, against marks of 25% and 7%. It met our marks on 6 bond lengths in graphene's holes (1.2% off on average; 4 are EXAFS fits of N-doped carbon powders) and on adatoms' sites and magnetism (5 of 6 right, but not Co's site).", "known_errors": "The search can miss a lower path or minimum. A second one, with other random starts and twice the effort, moved 5 of 58 random cases' barriers by over 0.1 eV: one down by 0.4 eV (53%), and four up by 8 to 14%. Another learned potential led DFT to a barrier over 0.1 eV lower in 2 of 27 (by 4 to 5%), and to such a deeper minimum in 1 of 28 (by 7% of its binding). Cells about twice as large moved 10 barriers by 0.05 eV on average (1.5% of their mean, but 45% of the smallest), and their binding energies by up to 7%, though the cases that depend most on the k-mesh weren't among them. In 4 cases VASP, on the same structures, differed by up to 0.02 eV in the barrier (at most 8%) and up to 0.13 eV in the binding energy (29% of that one).", "definitions": "A minimum counts if the guest has pulled none of the sheet's atoms from its place, or else only where no other was found. A landing is the lowest such one that an atom dropped from that side relaxed into, which can lie within the sheet, or at which the proposed paths stopped at over 2.0 Å from the middle on that side, if the way from there has the same top. A barrier is the path's top over that landing, so it leaves out the energy to get away again afterwards. The binding energy is the free atom's and the empty sheet's, less that of the deepest minimum that counts, which needn't lie on the path. A height is over the sheet's middle plane, as that lies about the atom. The solid metal is antiferromagnetic bcc Cr. An atom is out of its place if it has lost over half of its bonds or, except at a landing, if the guest has taken its site. Such exchanges weren't searched for, and can lie much deeper.", "empty_sheet": {"cell": "Sn16S32", "unstrained_lattice_constant_A": 3.655, "faces_are_alike": true, "widest_straight_channel_radius_to_the_nuclei_A": 1.21, "cell_moment_muB": {"r²SCAN+rVV10": 0.0, "HSE06+rVV10": 0.0, "rev-vdW-DF2": 0.0, "RPBE": 0.0}, "highest_filled_and_lowest_empty_level_from_the_upper_vacuum_eV": {"r²SCAN+rVV10": [-7.16, -5.14], "HSE06+rVV10": [-7.49, -4.97]}}, "free_atom_moment_muB": {"r²SCAN+rVV10": 6.0, "HSE06+rVV10": 6.0, "rev-vdW-DF2": 6.0, "RPBE": 6.0}, "outcome": "In r²SCAN+rVV10 the cell's moment is 4 μB at the upper landing and 2 at the top, so the barrier assumes that the spin changes freely on the way.", "energies": {"barrier_from_above_eV": {"r²SCAN+rVV10": 2.77, "HSE06+rVV10": 2.82, "rev-vdW-DF2": 2.41, "RPBE": 2.39}, "binding_energy_eV": {"r²SCAN+rVV10": 3.2, "HSE06+rVV10": 2.8, "rev-vdW-DF2": 3.6, "RPBE": 2.92}, "top_over_the_free_atom_eV": {"r²SCAN+rVV10": -0.43, "HSE06+rVV10": 0.02, "rev-vdW-DF2": -1.19, "RPBE": -0.53}, "deepest_minimum_over_the_solid_metal_eV": {"r²SCAN+rVV10": 0.55}, "top_over_the_solid_metal_eV": {"r²SCAN+rVV10": 3.32}}, "rates": {"about": "log₁₀ of the passages a second of an atom at the upper landing, by Arrhenius's law with an assumed, and not calculated, attempt frequency of 10¹³ per second. It leaves out getting away on the far side, and the atom's leaving by easier ways.", "at_100_C": {"r²SCAN+rVV10": -24.4, "HSE06+rVV10": -25.1, "rev-vdW-DF2": -19.5, "RPBE": -19.3, "spread_in_decades": 5.8}, "at_400_C": {"r²SCAN+rVV10": -7.7, "HSE06+rVV10": -8.1, "rev-vdW-DF2": -5.0, "RPBE": -4.9, "spread_in_decades": 3.2}}, "top_of_the_path": {"nearest_neighbours_A": {"S": [2.25, 2.39, 2.4], "Sn": [2.5, 2.55]}, "guest_hirshfeld_moment_muB": 2.68, "guest_bader_charge_e": 1.03, "sheet_bonds_opened": ["S–Sn from 2.57 to 4.11 Å", "S–Sn from 2.57 to 3.46 Å", "S–Sn from 2.57 to 3.07 Å", "S–Sn from 2.57 to 3.69 Å"], "largest_move_of_a_sheet_atom_A": 1.23, "cell_moment_muB": {"r²SCAN+rVV10": 2.0, "HSE06+rVV10": 2.0, "rev-vdW-DF2": 2.0, "RPBE": 2.0}, "highest_filled_and_lowest_empty_level_from_the_upper_vacuum_eV": {"r²SCAN+rVV10": [-5.65, -5.29], "HSE06+rVV10": [-5.81, -5.16]}, "energy_of_bending_the_sheet_alone_eV": 4.48}, "structures": {"about": "Cartesian positions in Å, from r²SCAN+rVV10, of the guest and of 24 of the sheet's atoms about its way.", "cell": [[14.62, 0.0, 0.0], [-7.31, 12.662, 0.0], [0.0, 0.0, 17.0]], "empty": ["Sn -0.91 1.58 0.00", "S 0.91 0.53 1.46", "S -0.91 -0.53 -1.46", "Sn -2.74 4.75 0.00", "S -0.91 3.69 1.46", "S -2.74 2.64 -1.46", "Sn 0.91 -1.58 0.00", "S 2.74 -2.64 1.46", "S 0.91 -3.69 -1.46", "Sn 2.74 1.58 0.00", "S 4.57 0.53 1.46", "S 2.74 -0.53 -1.46", "Sn 0.91 4.75 0.00", "S 2.74 3.69 1.46", "S 0.91 2.64 -1.46", "Sn 4.57 -1.58 0.00", "S -4.57 -2.64 1.46", "Sn -4.57 1.58 0.00", "S -2.74 0.53 1.46", "S -4.57 -0.53 -1.46", "Sn -0.91 -4.75 0.00", "Sn -2.74 -1.58 0.00", "S -0.91 -2.64 1.46", "S -2.74 -3.69 -1.46"], "top_of_the_path": ["Cr -0.37 -0.20 -0.08", "Sn -1.18 1.88 1.17", "S 1.09 0.38 1.72", "S -1.24 -0.60 -2.12", "Sn -2.81 4.81 0.27", "S -0.90 4.10 2.00", "S -2.68 2.63 -0.90", "Sn 1.35 -1.78 -0.96", "S 2.67 -2.59 1.06", "S 1.02 -3.98 -1.96", "Sn 2.72 1.54 0.19", "S 4.60 0.43 1.48", "S 3.16 -0.38 -1.77", "Sn 0.91 4.65 0.15", "S 2.79 3.72 1.60", "S 0.75 2.36 -1.10", "Sn 4.70 -1.60 -0.13", "S -4.43 -2.63 1.20", "Sn -4.59 1.64 0.43", "S -3.05 0.60 2.09", "S -4.67 -0.32 -1.42", "Sn -0.90 -4.71 -0.32", "Sn -2.86 -1.79 -0.71", "S -1.02 -2.30 0.90", "S -2.85 -3.97 -1.86"]}, "run_times": ["relaxation with r²SCAN+rVV10 in our DFT code (3 atoms): 7 s on 8 vCPUs (AMD EPYC).", "starting structures, relaxed by the learned potential PET-MAD-S 1.6 (48 atoms): 23 s on 4 vCPUs (AMD EPYC).", "r²SCAN+rVV10 relaxations in our DFT code, with searches for lower electronic states, 13 runs (48 to 49 atoms): 19 to 292 s each on 16 vCPUs (AMD EPYC, Intel Xeon).", "a search for resting places and paths, by the learned potential PET-MAD-S 1.6 (49 atoms): 571 s on 8 vCPUs (Intel Xeon).", "r²SCAN+rVV10 climbing elastic band in our DFT code, with a search for lower electronic states at its top, 3 runs (49 atoms): 593 to 1,048 s each on 16 vCPUs (AMD EPYC).", "single points in our DFT code, with searches for lower electronic states, by r²SCAN+rVV10, rev-vdW-DF2, RPBE, 4 runs (1 to 49 atoms): 35 to 378 s each on 16 vCPUs (AMD EPYC).", "HSE06+rVV10 single point in our DFT code, started from r²SCAN+rVV10's, with searches for lower electronic states, 4 runs (1 to 49 atoms): 17 to 22 s each on one H200.", "single points in our DFT code, with searches for lower electronic states, by r²SCAN+rVV10 (48 atoms): 47 s on 16 vCPUs (AMD EPYC).", "r²SCAN+rVV10 relaxation of the solid metal in our DFT code (2 atoms): 10 s on 8 vCPUs (AMD EPYC)."]}